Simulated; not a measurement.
{"material": "amorphous Hf₀.₇Al₀.₃O₁.₈₅ on GaAs", "family": "amorphous insulators on silicon, germanium and other cubic channels", "design": {"channel": "GaAs", "host": "Hf", "guest": "Al", "share": 0.3, "nitrogen": 0}, "what": "one periodic stack of amorphous Hf₀.₇Al₀.₃O₁.₈₅ and GaAs(001), with two interfaces", "formula": "Al14Ga48Hf33As40O99", "method": "A stack is periodic, with two abrupt interfaces on GaAs(001), and has no native oxide, interlayer, hydrogen or fixed charge. Both of the channel's faces end in Ga. The insulator has just enough extra anions to take the electrons of the faces' cut bonds. The insulator was melted and quenched between the faces by the learned potential PET-MAD, with every mass set to 25 u, under restraints that keep the channel whole, its back bonds free of anions, the anions apart and the film unpolarised. Then r²SCAN relaxed it for up to about eight steps at one k-point, with the channel's inner planes held, and lined up the two sides by the potentials at their atoms. The insulator's edges are medians over 6 cells of the glass alone, which PET-MAD quenched and r²SCAN relaxed. They are from PBE0 with 1/ε∞ of exact exchange, in one snapshot of PET-MAD's zero-point and 300 K vibrations. The channel's edges are HSE06's at r²SCAN's lattice, with the valence edge raised as spin–orbit coupling raises r²SCAN's. The code is our DFT code, but for the channel's lattice and spin–orbit shift and the glass's ε∞, which are VASP's.", "check_against_measurements": {"summary": "This method failed its check, against internal photoemission from one group on 12 channels and photoemission from seven groups on silicon. Between channels, a change in the insulator's conduction edge over the channel's valence edge was 0.68 eV off (root mean square), where 0.5 was allowed and predicting no change gives 0.70. A change of insulator was 0.69 eV off for electrons, against 0.64, and 0.87 for holes, against 0.92. Without silica, both were about twice as far off as predicting no change. Against internal photoemission, the conduction edges of insulators other than silica lay 0.5 eV too low on silicon, on average, and 0.5 eV too high on germanium. Barriers for holes were 0.7 eV too high on average, and Al₂O₃'s and HfO₂'s on silicon 0.9 to 2.3 eV too high. Nine of the alloy channels weren't compared, SiGe among them. The channel's gap, which the barrier for electrons subtracts, is unchecked, as are the density, the permittivity and the bonds.", "properties": {}}, "caveats": ["The potential feels no long-range field, and it sets where the ions near the interface end up, and so the interface's dipole. Melting eight pairs again in r²SCAN moved their mean barriers by up to 0.7 eV, and the standard errors leave that out.", "A stack has a gap if r²SCAN gives it over 0.3 eV at its one k-point. The others are averaged in, and the mean is unsound if they are the majority.", "By our own rule, a cell is partly crystallised if its cations' strongest Bragg peak is over half a perfect crystal's. Glassy ones have 0.15 to 0.4 of it, and some lie between.", "The hybrid's gaps of these glasses can miss those of real films by about 2 eV either way. Silica's is 9.9 eV against a measured 8.9 (Afanas'ev and Stesmans, 2000)."], "this_stack": {"electron_barrier_ev": 1.968, "hole_barrier_ev": 3.177, "r2scan_gap_at_one_k_point_ev": 1.661}, "mean_of_all_stacks": {"electron_barrier_ev": 2.149, "hole_barrier_ev": 2.997, "percent_with_a_gap": 100.0}, "partly_crystallised": false, "strongest_bragg_peak_of_the_cations": 0.357, "mean_atom_of_the_channel_faces": {"bonds_to_insulator_anions": 2.062, "bonds_to_insulator_cations": 0.062, "bonds_along_the_face": 0.0, "share_with_under_four_bonds": 0.062}, "largest_force_left_ev_angstrom": 0.083, "quench_ps": 13.8, "structure_from_learned_potential": {"lattice_angstrom": [[11.336, 0.0, 0.0], [0.0, 11.336, 0.0], [0.0, 0.0, 29.982]], "sites_fractional": [["Ga", 0.9365, 0.9941, 0.4891], ["Ga", 0.2481, 0.2458, 0.4705], ["Ga", 0.0257, 0.5465, 0.4713], ["Ga", 0.2269, 0.7491, 0.4685], ["Ga", 0.5306, 0.0222, 0.471], ["Ga", 0.7355, 0.2482, 0.4823], ["Ga", 0.5328, 0.5544, 0.4678], ["Ga", 0.7603, 0.76, 0.4702], ["As", 0.1298, 0.3877, 0.429], ["As", 0.3821, 0.1274, 0.4257], ["As", 0.1029, 0.8896, 0.4304], ["As", 0.3738, 0.639, 0.4236], ["As", 0.6315, 0.3871, 0.4303], ["As", 0.8675, 0.1339, 0.4315], ["As", 0.6324, 0.8824, 0.4235], ["As", 0.8845, 0.6404, 0.4213], ["Ga", 0.0036, 0.2547, 0.3815], ["Ga", 0.247, 0.9997, 0.3813], ["Ga", 0.0067, 0.7625, 0.3764], ["Ga", 0.2552, 0.5029, 0.3781], ["Ga", 0.5046, 0.2571, 0.3796], ["Ga", 0.7562, 0.0073, 0.3781], ["Ga", 0.5029, 0.7579, 0.377], ["Ga", 0.7566, 0.5042, 0.3791], ["As", 0.125, 0.125, 0.3308], ["As", 0.375, 0.375, 0.3308], ["As", 0.125, 0.625, 0.3308], ["As", 0.375, 0.875, 0.3308], ["As", 0.625, 0.125, 0.3308], ["As", 0.875, 0.375, 0.3308], ["As", 0.625, 0.625, 0.3308], ["As", 0.875, 0.875, 0.3308], ["Ga", 0.0, 0.0, 0.2836], ["Ga", 0.25, 0.25, 0.2836], ["Ga", 0.0, 0.5, 0.2836], ["Ga", 0.25, 0.75, 0.2836], ["Ga", 0.5, 0.0, 0.2836], ["Ga", 0.75, 0.25, 0.2836], ["Ga", 0.5, 0.5, 0.2836], ["Ga", 0.75, 0.75, 0.2836], ["As", 0.125, 0.375, 0.2363], ["As", 0.375, 0.125, 0.2363], ["As", 0.125, 0.875, 0.2363], ["As", 0.375, 0.625, 0.2363], ["As", 0.625, 0.375, 0.2363], ["As", 0.875, 0.125, 0.2363], ["As", 0.625, 0.875, 0.2363], ["As", 0.875, 0.625, 0.2363], ["Ga", 0.0, 0.25, 0.1891], ["Ga", 0.25, 0.0, 0.1891], ["Ga", 0.0, 0.75, 0.1891], ["Ga", 0.25, 0.5, 0.1891], ["Ga", 0.5, 0.25, 0.1891], ["Ga", 0.75, 0.0, 0.1891], ["Ga", 0.5, 0.75, 0.1891], ["Ga", 0.75, 0.5, 0.1891], ["As", 0.125, 0.125, 0.1418], ["As", 0.375, 0.375, 0.1418], ["As", 0.125, 0.625, 0.1418], ["As", 0.375, 0.875, 0.1418], ["As", 0.625, 0.125, 0.1418], ["As", 0.875, 0.375, 0.1418], ["As", 0.625, 0.625, 0.1418], ["As", 0.875, 0.875, 0.1418], ["Ga", 0.0063, 0.997, 0.0934], ["Ga", 0.254, 0.2489, 0.0905], ["Ga", 0.0032, 0.4975, 0.0946], ["Ga", 0.2519, 0.7447, 0.0947], ["Ga", 0.5015, 0.9998, 0.0956], ["Ga", 0.7524, 0.246, 0.0927], ["Ga", 0.5001, 0.4994, 0.0922], ["Ga", 0.7485, 0.7494, 0.0947], ["As", 0.1159, 0.3717, 0.043], ["As", 0.3941, 0.1232, 0.0445], ["As", 0.1493, 0.8878, 0.0485], ["As", 0.3555, 0.6061, 0.0459], ["As", 0.6378, 0.3787, 0.0447], ["As", 0.8703, 0.1076, 0.0425], ["As", 0.6144, 0.8687, 0.0457], ["As", 0.8814, 0.6292, 0.0487], ["Ga", 0.9668, 0.2595, 0.9982], ["Ga", 0.2876, 0.0041, 0.9883], ["Ga", 0.0109, 0.7677, 0.012], ["Ga", 0.2178, 0.4833, 0.9825], ["Ga", 0.544, 0.2252, 0.998], ["Ga", 0.7248, 0.9942, 0.9947], ["Ga", 0.4524, 0.7625, 0.0067], ["Ga", 0.7796, 0.4959, 0.9987], ["O", 0.9883, 0.0648, 0.6355], ["Hf", 0.9165, 0.0014, 0.6947], ["Al", 0.2037, 0.9957, 0.7497], ["O", 0.558, 0.4587, 0.7947], ["Al", 0.2496, 0.1759, 0.5522], ["O", 0.5047, 0.965, 0.5276], ["O", 0.4276, 0.1838, 0.8082], ["O", 0.6926, 0.6276, 0.8698], ["O", 0.2074, 0.4731, 0.6744], ["O", 0.557, 0.2947, 0.5766], ["O", 0.3931, 0.6998, 0.8447], ["O", 0.6472, 0.6321, 0.6976], ["O", 0.1709, 0.6166, 0.7625], ["O", 0.5309, 0.884, 0.7925], ["Hf", 0.055, 0.69, 0.9086], ["O", 0.7964, 0.9152, 0.653], ["Hf", 0.6629, 0.2027, 0.901], ["O", 0.5535, 0.5191, 0.6023], ["Hf", 0.0307, 0.2257, 0.7815], ["O", 0.3748, 0.7069, 0.6658], ["O", 0.0527, 0.567, 0.603], ["O", 0.9519, 0.6436, 0.7732], ["Hf", 0.1715, 0.0617, 0.6469], ["O", 0.7521, 0.8484, 0.8562], ["O", 0.3094, 0.434, 0.8198], ["O", 0.9621, 0.8019, 0.6003], ["O", 0.8957, 0.4973, 0.8366], ["O", 0.8904, 0.6633, 0.6854], ["Al", 0.6823, 0.4966, 0.9045], ["O", 0.2741, 0.1544, 0.6842], ["Al", 0.886, 0.4266, 0.5492], ["O", 0.3595, 0.0786, 0.5713], ["O", 0.9185, 0.3651, 0.7574], ["O", 0.3443, 0.85, 0.97], ["O", 0.2394, 0.7371, 0.5852], ["O", 0.0284, 0.0677, 0.8171], ["O", 0.7708, 0.3717, 0.8966], ["Hf", 0.8279, 0.9003, 0.582], ["Hf", 0.6459, 0.0122, 0.6649], ["Hf", 0.4216, 0.2438, 0.6696], ["O", 0.5464, 0.0932, 0.8763], ["Hf", 0.0613, 0.5039, 0.7984], ["O", 0.144, 0.3654, 0.7654], ["Hf", 0.898, 0.6484, 0.6203], ["O", 0.7449, 0.7583, 0.7756], ["O", 0.1979, 0.8046, 0.8906], ["Hf", 0.8619, 0.2859, 0.6932], ["O", 0.2027, 0.142, 0.7719], ["O", 0.9196, 0.0485, 0.5492], ["O", 0.1401, 0.638, 0.504], ["O", 0.335, 0.2923, 0.5257], ["O", 0.5375, 0.2906, 0.9405], ["Al", 0.5126, 0.708, 0.6943], ["Hf", 0.9456, 0.1975, 0.5891], ["Hf", 0.5958, 0.6562, 0.5636], ["O", 0.9349, 0.5694, 0.9213], ["O", 0.3319, 0.9239, 0.7375], ["O", 0.199, 0.634, 0.953], ["O", 0.8017, 0.5003, 0.592], ["O", 0.6452, 0.6627, 0.4966], ["O", 0.0851, 0.343, 0.8498], ["Hf", 0.9744, 0.1391, 0.8753], ["Hf", 0.5459, 0.113, 0.5665], ["O", 0.4871, 0.7768, 0.5812], ["O", 0.9704, 0.7541, 0.8542], ["O", 0.519, 0.8431, 0.8875], ["Hf", 0.9553, 0.4094, 0.9034], ["Al", 0.8313, 0.9352, 0.8968], ["O", 0.8045, 0.091, 0.895], ["O", 0.1594, 0.1137, 0.9867], ["O", 0.4131, 0.333, 0.7302], ["O", 0.5198, 0.1197, 0.6374], ["Hf", 0.5982, 0.4632, 0.7276], ["O", 0.5349, 0.0829, 0.7248], ["O", 0.8858, 0.3882, 0.9733], ["O", 0.7473, 0.8851, 0.9441], ["O", 0.4743, 0.5371, 0.5244], ["O", 0.6748, 0.0123, 0.5938], ["O", 0.6566, 0.1241, 0.9686], ["O", 0.4966, 0.69, 0.9502], ["O", 0.164, 0.144, 0.5057], ["Hf", 0.4486, 0.5304, 0.8365], ["Hf", 0.6016, 0.1639, 0.7835], ["O", 0.662, 0.2619, 0.8355], ["Hf", 0.6768, 0.3887, 0.6208], ["O", 0.6188, 0.1441, 0.5022], ["O", 0.713, 0.0339, 0.7894], ["Hf", 0.056, 0.766, 0.741], ["O", 0.5387, 0.4575, 0.8881], ["O", 0.9636, 0.1539, 0.7276], ["O", 0.7495, 0.53, 0.7647], ["Hf", 0.8347, 0.6751, 0.827], ["O", 0.6864, 0.296, 0.7502], ["O", 0.894, 0.2476, 0.8299], ["O", 0.7001, 0.577, 0.9536], ["O", 0.8342, 0.8673, 0.5095], ["O", 0.1584, 0.7292, 0.6858], ["Al", 0.1637, 0.6168, 0.5633], ["O", 0.9144, 0.5354, 0.5127], ["O", 0.323, 0.2928, 0.8873], ["O", 0.5548, 0.8626, 0.6966], ["O", 0.2669, 0.9256, 0.6262], ["O", 0.3245, 0.9587, 0.8434], ["Hf", 0.275, 0.5948, 0.7094], ["O", 0.3327, 0.3272, 0.6215], ["Hf", 0.1997, 0.2222, 0.9395], ["O", 0.9854, 0.7916, 0.9545], ["O", 0.1384, 0.8784, 0.7854], ["O", 0.3397, 0.5219, 0.8995], ["Al", 0.6905, 0.8881, 0.802], ["O", 0.0139, 0.3532, 0.5687], ["Hf", 0.414, 0.414, 0.5673], ["O", 0.1081, 0.974, 0.7023], ["Al", 0.2144, 0.4314, 0.874], ["O", 0.9834, 0.9621, 0.8907], ["Al", 0.478, 0.9425, 0.739], ["O", 0.2482, 0.488, 0.5725], ["O", 0.7584, 0.4257, 0.6812], ["Hf", 0.1344, 0.938, 0.8504], ["O", 0.919, 0.8689, 0.7361], ["O", 0.4483, 0.5904, 0.7306], ["Al", 0.4214, 0.3875, 0.9228], ["Hf", 0.1432, 0.3933, 0.6204], ["O", 0.1266, 0.5615, 0.8574], ["O", 0.3276, 0.3619, 0.9703], ["Hf", 0.334, 0.7107, 0.9182], ["O", 0.7457, 0.7352, 0.587], ["O", 0.8003, 0.2525, 0.6224], ["Al", 0.7839, 0.6537, 0.7288], ["O", 0.0042, 0.231, 0.9335], ["O", 0.3021, 0.8489, 0.505], ["Hf", 0.3619, 0.8876, 0.5617], ["Hf", 0.3761, 0.1149, 0.8724], ["Al", 0.2504, 0.7767, 0.6414], ["O", 0.1487, 0.1939, 0.5976], ["O", 0.5525, 0.3685, 0.6695], ["Hf", 0.6413, 0.7532, 0.9174], ["O", 0.346, 0.0989, 0.9381], ["O", 0.815, 0.2943, 0.5328], ["O", 0.1365, 0.4082, 0.929], ["O", 0.0059, 0.3137, 0.6554], ["Hf", 0.3071, 0.2896, 0.7775], ["Hf", 0.7794, 0.3763, 0.8039], ["O", 0.7684, 0.116, 0.6918], ["O", 0.1679, 0.1068, 0.8829], ["Al", 0.4374, 0.8494, 0.8381]]}, "structure_after_r2scan": {"lattice_angstrom": [[11.336, 0.0, 0.0], [0.0, 11.336, 0.0], [0.0, 0.0, 29.982]], "sites_fractional": [["Ga", 0.9419, 0.9789, 0.487], ["Ga", 0.2529, 0.2414, 0.4774], ["Ga", 0.0335, 0.5417, 0.4741], ["Ga", 0.2305, 0.7435, 0.4713], ["Ga", 0.5329, 0.0183, 0.4701], ["Ga", 0.7433, 0.2428, 0.4818], ["Ga", 0.5326, 0.5502, 0.468], ["Ga", 0.7613, 0.7534, 0.468], ["As", 0.1336, 0.3808, 0.4317], ["As", 0.3796, 0.1245, 0.4278], ["As", 0.1041, 0.8823, 0.432], ["As", 0.3743, 0.6362, 0.4242], ["As", 0.6325, 0.3833, 0.4314], ["As", 0.8713, 0.127, 0.4313], ["As", 0.6328, 0.8785, 0.4227], ["As", 0.8887, 0.6311, 0.4227], ["Ga", 0.0042, 0.2531, 0.3821], ["Ga", 0.2465, 0.9985, 0.3818], ["Ga", 0.0039, 0.7589, 0.3768], ["Ga", 0.2533, 0.4998, 0.379], ["Ga", 0.5027, 0.2551, 0.3806], ["Ga", 0.7557, 0.0058, 0.3777], ["Ga", 0.5014, 0.7556, 0.3768], ["Ga", 0.7552, 0.5011, 0.3794], ["As", 0.125, 0.125, 0.3308], ["As", 0.375, 0.375, 0.3308], ["As", 0.125, 0.625, 0.3308], ["As", 0.375, 0.875, 0.3308], ["As", 0.625, 0.125, 0.3308], ["As", 0.875, 0.375, 0.3308], ["As", 0.625, 0.625, 0.3308], ["As", 0.875, 0.875, 0.3308], ["Ga", 0.0, 0.0, 0.2836], ["Ga", 0.25, 0.25, 0.2836], ["Ga", 0.0, 0.5, 0.2836], ["Ga", 0.25, 0.75, 0.2836], ["Ga", 0.5, 0.0, 0.2836], ["Ga", 0.75, 0.25, 0.2836], ["Ga", 0.5, 0.5, 0.2836], ["Ga", 0.75, 0.75, 0.2836], ["As", 0.125, 0.375, 0.2363], ["As", 0.375, 0.125, 0.2363], ["As", 0.125, 0.875, 0.2363], ["As", 0.375, 0.625, 0.2363], ["As", 0.625, 0.375, 0.2363], ["As", 0.875, 0.125, 0.2363], ["As", 0.625, 0.875, 0.2363], ["As", 0.875, 0.625, 0.2363], ["Ga", 0.0, 0.25, 0.1891], ["Ga", 0.25, 0.0, 0.1891], ["Ga", 0.0, 0.75, 0.1891], ["Ga", 0.25, 0.5, 0.1891], ["Ga", 0.5, 0.25, 0.1891], ["Ga", 0.75, 0.0, 0.1891], ["Ga", 0.5, 0.75, 0.1891], ["Ga", 0.75, 0.5, 0.1891], ["As", 0.125, 0.125, 0.1418], ["As", 0.375, 0.375, 0.1418], ["As", 0.125, 0.625, 0.1418], ["As", 0.375, 0.875, 0.1418], ["As", 0.625, 0.125, 0.1418], ["As", 0.875, 0.375, 0.1418], ["As", 0.625, 0.625, 0.1418], ["As", 0.875, 0.875, 0.1418], ["Ga", 0.0047, 0.9975, 0.0926], ["Ga", 0.2526, 0.2476, 0.0895], ["Ga", 0.0014, 0.4981, 0.094], ["Ga", 0.252, 0.7436, 0.0948], ["Ga", 0.4999, 1.0, 0.0948], ["Ga", 0.7513, 0.2452, 0.0921], ["Ga", 0.4993, 0.4996, 0.0921], ["Ga", 0.7467, 0.7492, 0.0945], ["As", 0.1091, 0.3664, 0.0416], ["As", 0.3877, 0.1194, 0.0431], ["As", 0.1472, 0.8856, 0.0477], ["As", 0.3485, 0.598, 0.0468], ["As", 0.6335, 0.3747, 0.0435], ["As", 0.8643, 0.1034, 0.0414], ["As", 0.6039, 0.8579, 0.0462], ["As", 0.8752, 0.6254, 0.0476], ["Ga", 0.9585, 0.2553, 0.996], ["Ga", 0.2819, 0.9954, 0.9865], ["Ga", 0.0107, 0.7599, 0.0124], ["Ga", 0.2118, 0.4666, 0.9794], ["Ga", 0.5368, 0.2205, 0.9971], ["Ga", 0.712, 0.9841, 0.9965], ["Ga", 0.4392, 0.7537, 0.0058], ["Ga", 0.7752, 0.4888, 0.9968], ["O", 0.0035, 0.0558, 0.6372], ["Hf", 0.9217, 0.9879, 0.6938], ["Al", 0.2032, 0.9641, 0.7546], ["O", 0.5773, 0.4339, 0.7968], ["Al", 0.2759, 0.1916, 0.5641], ["O", 0.5104, 0.9572, 0.5266], ["O", 0.4172, 0.1578, 0.8047], ["O", 0.6909, 0.6128, 0.8685], ["O", 0.2498, 0.4472, 0.6761], ["O", 0.5767, 0.2861, 0.5749], ["O", 0.382, 0.6743, 0.8362], ["O", 0.6581, 0.6149, 0.6983], ["O", 0.1604, 0.5871, 0.7568], ["O", 0.5259, 0.8572, 0.7906], ["Hf", 0.0618, 0.661, 0.9083], ["O", 0.8061, 0.8997, 0.6511], ["Hf", 0.6451, 0.1787, 0.8993], ["O", 0.5757, 0.5114, 0.5996], ["Hf", 0.0291, 0.2011, 0.7859], ["O", 0.3877, 0.6946, 0.6682], ["O", 0.0679, 0.5573, 0.6071], ["O", 0.9443, 0.6249, 0.7728], ["Hf", 0.1838, 0.059, 0.655], ["O", 0.7457, 0.8314, 0.8573], ["O", 0.3136, 0.402, 0.8107], ["O", 0.9706, 0.7872, 0.6], ["O", 0.8919, 0.4781, 0.834], ["O", 0.9058, 0.6476, 0.6876], ["Al", 0.6736, 0.4808, 0.9018], ["O", 0.2834, 0.166, 0.6939], ["Al", 0.901, 0.4136, 0.5506], ["O", 0.3753, 0.0735, 0.5735], ["O", 0.9222, 0.3464, 0.7623], ["O", 0.341, 0.8428, 0.9686], ["O", 0.2503, 0.734, 0.5881], ["O", 0.0127, 0.0383, 0.8189], ["O", 0.7603, 0.3578, 0.891], ["Hf", 0.8351, 0.8833, 0.5801], ["Hf", 0.6541, 0.9932, 0.6631], ["Hf", 0.4411, 0.2298, 0.669], ["O", 0.5246, 0.0705, 0.8786], ["Hf", 0.0538, 0.4736, 0.7927], ["O", 0.1429, 0.3321, 0.7605], ["Hf", 0.9089, 0.6351, 0.6209], ["O", 0.7485, 0.7382, 0.7784], ["O", 0.1973, 0.7814, 0.8897], ["Hf", 0.8717, 0.2727, 0.695], ["O", 0.1961, 0.1101, 0.7768], ["O", 0.9313, 0.0312, 0.548], ["O", 0.1515, 0.6289, 0.5077], ["O", 0.3586, 0.292, 0.5256], ["O", 0.5325, 0.2816, 0.9385], ["Al", 0.5251, 0.6906, 0.6965], ["Hf", 0.9656, 0.1779, 0.5861], ["Hf", 0.5989, 0.654, 0.5621], ["O", 0.9218, 0.5579, 0.9108], ["O", 0.3334, 0.906, 0.7363], ["O", 0.2054, 0.6143, 0.9503], ["O", 0.8211, 0.484, 0.595], ["O", 0.6464, 0.6584, 0.4955], ["O", 0.0842, 0.325, 0.8431], ["Hf", 0.9632, 0.1106, 0.8786], ["Hf", 0.5598, 0.1032, 0.5649], ["O", 0.4934, 0.7752, 0.5826], ["O", 0.9847, 0.7471, 0.8522], ["O", 0.4957, 0.8052, 0.8855], ["Hf", 0.9468, 0.3915, 0.8973], ["Al", 0.815, 0.9167, 0.8997], ["O", 0.7894, 0.0702, 0.8974], ["O", 0.1529, 0.1085, 0.9866], ["O", 0.4547, 0.2998, 0.7337], ["O", 0.5399, 0.1134, 0.636], ["Hf", 0.6078, 0.4409, 0.7273], ["O", 0.5308, 0.0645, 0.7196], ["O", 0.8801, 0.3837, 0.9695], ["O", 0.731, 0.8638, 0.9457], ["O", 0.4741, 0.5373, 0.5251], ["O", 0.6843, 0.9957, 0.5921], ["O", 0.6437, 0.1114, 0.9693], ["O", 0.4882, 0.6708, 0.9519], ["O", 0.1737, 0.1602, 0.5204], ["Hf", 0.4438, 0.5064, 0.8287], ["Hf", 0.5903, 0.1529, 0.7784], ["O", 0.6521, 0.2311, 0.8341], ["Hf", 0.6925, 0.3743, 0.6192], ["O", 0.628, 0.1358, 0.5009], ["O", 0.6927, 0.0143, 0.7871], ["Hf", 0.0477, 0.7361, 0.736], ["O", 0.5303, 0.4458, 0.8845], ["O", 0.9618, 0.1377, 0.7296], ["O", 0.754, 0.5054, 0.7625], ["Hf", 0.8415, 0.6599, 0.8305], ["O", 0.6975, 0.2752, 0.7492], ["O", 0.8907, 0.2304, 0.8357], ["O", 0.6918, 0.5639, 0.9509], ["O", 0.8375, 0.8563, 0.5079], ["O", 0.1696, 0.7154, 0.685], ["Al", 0.1795, 0.6087, 0.567], ["O", 0.9274, 0.5302, 0.5174], ["O", 0.3134, 0.2755, 0.8835], ["O", 0.5648, 0.8447, 0.6968], ["O", 0.2779, 0.925, 0.6311], ["O", 0.309, 0.9335, 0.8389], ["Hf", 0.2862, 0.5822, 0.7104], ["O", 0.3459, 0.2898, 0.6144], ["Hf", 0.1909, 0.2081, 0.9369], ["O", 0.9915, 0.7605, 0.9541], ["O", 0.1302, 0.8453, 0.7836], ["O", 0.3325, 0.5034, 0.8916], ["Al", 0.6844, 0.8678, 0.8021], ["O", 0.0264, 0.3421, 0.5723], ["Hf", 0.4313, 0.4094, 0.5688], ["O", 0.1133, 0.9661, 0.705], ["Al", 0.2109, 0.41, 0.8672], ["O", 0.9679, 0.9375, 0.895], ["Al", 0.481, 0.9238, 0.7373], ["O", 0.2657, 0.4815, 0.5786], ["O", 0.7595, 0.4044, 0.6819], ["Hf", 0.1083, 0.8981, 0.849], ["O", 0.9205, 0.8524, 0.7336], ["O", 0.4568, 0.5748, 0.7348], ["Al", 0.4136, 0.3713, 0.9178], ["Hf", 0.1493, 0.3841, 0.625], ["O", 0.1209, 0.5395, 0.8512], ["O", 0.3214, 0.3502, 0.966], ["Hf", 0.3401, 0.6907, 0.9118], ["O", 0.7547, 0.7193, 0.5857], ["O", 0.8259, 0.2402, 0.6226], ["Al", 0.7934, 0.6339, 0.7317], ["O", 0.9937, 0.2188, 0.9319], ["O", 0.2996, 0.849, 0.5074], ["Hf", 0.3668, 0.8864, 0.5628], ["Hf", 0.3552, 0.0922, 0.8677], ["Al", 0.2668, 0.7725, 0.6442], ["O", 0.1557, 0.1897, 0.6065], ["O", 0.5518, 0.3662, 0.6643], ["Hf", 0.6317, 0.7301, 0.9177], ["O", 0.3343, 0.0873, 0.9355], ["O", 0.8299, 0.2838, 0.5319], ["O", 0.1272, 0.3957, 0.9236], ["O", 0.0194, 0.3273, 0.6653], ["Hf", 0.3033, 0.2542, 0.765], ["Hf", 0.7697, 0.3571, 0.8066], ["O", 0.7721, 0.0982, 0.6904], ["O", 0.1528, 0.0874, 0.8834], ["Al", 0.423, 0.8249, 0.8331]]}, "definitions": "The barrier for holes is the channel's valence edge less the insulator's, and that for electrons is the insulator's conduction edge less the channel's. By our own rule, the glass's valence edge passes over one filled level for every 20 anions, which in oxides usually puts it 0.2 to 0.7 eV under the highest, and with nitrogen can put it further. Its conduction edge passes over up to as many empty levels that are spread over fewer than ten atoms.", "run_times": ["r²SCAN and HSE06 on the channel's crystal in our DFT code (8 atoms): 46 s on 16 vCPUs (Intel Xeon).", "melt, quench and vibrations of the glass with PET-MAD, 6 runs (114 atoms): 2,317 to 2,909 s each on 4 vCPUs (AMD EPYC).", "r²SCAN relaxation of the glass in our DFT code, 6 runs (114 atoms): 196 to 564 s each on 16 vCPUs (AMD EPYC, Intel Xeon).", "levels of the glass in our DFT code, once with HSE06 and twice with dielectric-dependent PBE0, 6 runs (114 atoms): 466 to 752 s each on 16 vCPUs (AMD EPYC).", "melt and quench of the insulator on the channel with PET-MAD, 10 runs (234 atoms): 671 to 1,952 s each on 16 vCPUs (AMD EPYC, Intel Xeon).", "r²SCAN relaxation of the stack in our DFT code, 10 runs (234 atoms): 262 to 529 s each on 16 vCPUs (AMD EPYC, Intel Xeon)."]}